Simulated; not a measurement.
{"formula": "NbIr8", "space_group": "I4/mmm", "property": "plasma frequency and Fermi velocity", "method": {"name": "r²SCAN", "program": "The DFT code and BoltzTraP2 26.3.1", "known_error": "In our tests on 28 metals, its plasma frequencies missed the measured ones by 13% in the median and were mostly too high, most of all in the magnets Fe and FeSn, at 1.7 and 2.6 times the measured."}, "notes": ["BoltzTraP2 interpolated the bands from 14322 irreducible k-points. The sums over the Fermi surface are at 300 K, without spin–orbit coupling. The plasma frequency is Drude's, unscreened. All electrons are taken to have one mean free path λ, which isn't calculated. Correlations that make electrons heavier are left out."], "values": {"plasma_frequency_eV": 5.63, "rms_fermi_velocity_1e5_m_per_s": 4.86, "resistivity_times_mean_free_path_1e-16_ohm_m2": 8.54, "lowest_plasma_frequency_eV": 5.28, "highest_plasma_frequency_eV": 6.29, "resistivity_times_mean_free_path_along_best_axis_1e-16_ohm_m2": 6.77, "resistivity_times_mean_free_path_along_worst_axis_1e-16_ohm_m2": 9.82}, "structure": {"cell": {"a": 8.215, "c": 3.872}, "sites": [["Nb", "2a", 0, 0, 0], ["Ir", "8h", 0.335, 0.335, 0], ["Ir", "8i", 0.3328, 0, 0]], "relaxed_in": "r²SCAN", "starting_structure": "a calculated one from the Open Quantum Materials Database"}, "ground_state": {"method": "r²SCAN", "program": "dft", "energy_above_hull_meV_per_atom": 53, "magnetic_order": "none"}, "notes_on_the_results": {"notes": ["The plasma frequency is 5.28 eV in the ab plane and 6.29 along c, with a root mean square of 5.63. On their own k-mesh, these sums have 0.75 states per eV and atom at the Fermi level.", "The resistivity times λ is 9.82 × 10⁻¹⁶ Ω m² in the ab plane and 6.77 along c, with a harmonic mean of 8.54."]}, "run_times": {"this_property": ["r²SCAN single point with band energies, 2 runs (9 atoms, 320 k-points): 16 s (bands at 78 k-points) and 21 s (bands at 159 k-points) on 4 vCPUs (AMD EPYC).", "r²SCAN single point with band energies, 31 runs (9 atoms, 320 k-points): from 10 s (bands at 357 k-points) to 25 s (bands at 1,102 k-points) on 16 vCPUs, summing to 9.1 min.", "BoltzTraP2, band interpolation and Boltzmann transport, 5 runs (9 atoms, 12 bands): from 5 s (78 irreducible k-points) to 44 s (2,418 irreducible k-points) on 4 vCPUs (Intel Xeon), summing to 81 s.", "BoltzTraP2, band interpolation and Boltzmann transport, 2 runs (9 atoms, 12 bands): 3.6 min (7,017 irreducible k-points) and 18 min (14,322 irreducible k-points) on 32 vCPUs (Intel Xeon).", "Together these used 14 vCPU-hours."]}}